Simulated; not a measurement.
{"formula": "CuPO3", "space_group": "R-3", "property": "spin–orbit splittings at the band edges", "method": {"name": "r²SCAN with spin–orbit coupling", "program": "dft", "known_error": "In our tests on 11 semiconductors with no atom heavier than tellurium, r²SCAN's split-off energies were typically 5% under the measured ones (in Carrier and Wei, arXiv:cond-mat/0403409), while its gaps are usually too narrow, and its spin splittings have had only one test against measurement (Sakano et al., arXiv:1205.3005)."}, "notes": ["The bands, and so the gap, were made self-consistent with spin–orbit coupling, with no atom moved.", "The crystal has an inversion, which with time reversal keeps every level twofold, so no band's spins are split.", "Coordinates of k are in the reciprocal axes of the conventional cell.", "The remaining notes are on the crystal's structure and ground state.", "r²SCAN binds monovalent Cu in oxides too weakly against divalent Cu and the metal, by about 0.1 eV for each Cu atom in our test against measurement. So it makes Cu₂O unstable against CuO and Cu, though the real one is stable.", "r²SCAN puts Cu's and Ag's filled d levels too high, so such a compound's gap is typically 0.8 to 1.5 eV too narrow, and can close."], "caution": "The crystal's structure or ground state is in some doubt; see the notes after the results.", "values": {"r²SCAN_gap_without_the_coupling_eV": 2.24, "r²SCAN_gap_with_the_coupling_eV": 2.23, "valence_top_at": "near k = (0.17, 0.67, 0.5)", "conduction_bottom_at": "Γ", "valence_spin_splitting_meV": 0, "valence_spin_splitting_coefficient_α_eV_Å": 0, "conduction_spin_splitting_meV": 0, "conduction_spin_splitting_coefficient_α_eV_Å": 0}, "structure": {"cell": {"a": 16.669, "c": 5.745}, "sites": [["Cu", "18f", -0.0236, 0.3872, -0.0188], ["P", "18f", 0.0514, 0.2005, -0.0112], ["O", "18f", 0.0406, 0.2406, 0.7676], ["O", "18f", 0.0423, 0.8881, 0.9282], ["O", "18f", 0.0919, 0.2614, 0.1968]], "relaxed_in": "r²SCAN", "starting_structure": "a calculated one from the Materials Project"}, "ground_state": {"method": "r²SCAN", "program": "dft", "energy_above_hull_meV_per_atom": 73, "magnetic_order": "none"}, "notes_on_the_results": {"notes": ["Without the coupling, neither edge is a threefold level that lies clear of the other bands, so no split-off energy is given.", "The remaining notes are on the crystal's structure and ground state.", "The crystal's relaxation moved far from the starting structure."]}, "run_times": {"this_property": ["r²SCAN+SOC single point with band energies (30 atoms, 28 k-points, with a search for the band edges over many further k-points): 20 s on 16 vCPUs (AMD EPYC)."]}}